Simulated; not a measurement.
{"formula": "KTbS2", "space_group": "R-3m", "property": "point defect", "of": {"defect": "Mg on Tb's site"}, "method": {"name": "HSE06 supercell at one k-point, with the atoms held where r²SCAN+rVV10 left them after a search in PBEsol, and corrected for its size", "program": "VASP 6.6.1, with our DFT code for the band gap and the permittivities, and pydefect 0.10.1 for the correction", "known_error": "Only two deep acceptors' levels were checked, which were 0.06 and 0.13 eV deeper than measured; it binds localised holes less deeply than our study in r²SCAN, by up to 2 eV in the widest gaps."}, "notes": ["Charges from +1 to −1 were calculated, in a supercell of 48 atoms whose images lie 11.1 Å apart. There, at one mean-value k-point, away from Γ, VASP relaxed nine defect structures with PBEsol, and then, with r²SCAN+rVV10, the best at each charge that the defect held. A relaxation stops, often at its first step in the second functional, once it is predicted to gain under 4 meV more in the first or 8 meV in the second, and that gain is counted. One that runs out of steps may have up to 50 meV left. The size correction (after Kumagai and Oba) uses a static permittivity of 7.0 to 13.4 by axis.", "This Mg has no valence electron left to give once the defect's charge is −1, so at +1 the further holes are on the host's atoms. Only the nearest neighbours are listed, so longer bonds may be left out.", "The remaining notes are on the crystal's structure and ground state.", "Tb is calculated as trivalent, with its 4f electrons held in the core, so their moment and levels are left out. Its PAW file is pslibrary's, regenerated with an added f projector that was set by agreement with VASP.", "The gap in r²SCAN+rVV10 is usually too narrow, but the 4f levels that are left out, above all Pr's and Tb's, can really lie inside a wide gap, and make the real one narrower still."], "caution": "Some of these results are doubtful; see the notes after them.", "structure": {"cell": {"a": 4.037, "c": 21.801}, "sites": [["K", "3a", 0, 0, 0], ["Tb", "3b", 0, 0, 0.5], ["S", "6c", 0, 0, 0.2351]], "relaxed_in": "r²SCAN+rVV10", "starting_structure": "a measured one from the Crystallography Open Database"}, "values": {"host_band_gap_eV": 3.2, "stable_charges": [1, -1], "transition_levels": [{"charges": "+1/-1", "above_valence_band_eV": 0.68, "below_conduction_band_eV": 2.52}]}, "ground_state": {"method": "r²SCAN+rVV10", "program": "our DFT code", "energy_above_hull_meV_per_atom": 0, "magnetic_order_without_4f_moments": "none"}, "notes_on_the_results": {"notes": ["VASP then ran HSE06 on three of the defect's structures and on the perfect cell, with the atoms held. Those are the states that were stable in r²SCAN or might become so, and the hybrid hasn't tested any other charge. The valence-band top is the perfect cell's highest level, moved by r²SCAN's step from its k-point to the true top, and the gap of 3.2 eV is HSE06's by our DFT code. The 4f electrons of Tb are held in the core, so any band edge, level or trapping that they would bring is left out.", "As the Fermi level rises through the gap, the defect's charge goes from +1 to −1. (+1/−1) lies 0.68 eV above the valence-band top and 2.52 eV below the conduction-band bottom. It takes more than one electron at once (negative U), and there the charge 0 lies 0.37 eV higher.", "Counting from the valence-band top, the study from r²SCAN+rVV10's energies, in the same gap, has (+1/0) unsettled at 0.35 eV; (0/−1) at 0.63 eV. That study's energy at a charge of 0 isn't plain r²SCAN's, whose self-interaction tends to spread a carrier. The trapped hole's energy is taken from its orbital, as calculated in the same structure without that carrier.", "At a charge of −1, it has 6 S at 2.71 to 2.74 Å, where Tb had 6 S at 2.77 Å. At a charge of +1, it has 6 S at 2.47 to 2.80 Å, where Tb had 6 S at 2.77 Å, and lies 0.5 Å off the site, and 2 S atoms have moved 0.8 Å towards the defect's site, and two S have formed a bond of 2.14 Å.", "With self-interaction taken out, the study in r²SCAN traps a hole 0.63 eV from the valence-band top, at a charge of 0. Methods can differ by half an eV or more on such a carrier, even on one structure.", "HSE06 often makes so wide a gap too narrow, by a few tenths of an eV or, in the widest, by over 2 eV, so levels may lie further from one edge or both than is given, and one just inside the true gap may be missed."]}, "run_times": {"this_property": ["Our DFT code, r²SCAN single point, 2 runs (4 atoms): 6 s (108 k-points) and 8 s (400 k-points) on 4 vCPUs (AMD EPYC).", "Our DFT code, r²SCAN single point with band energies, 3 runs (4 atoms): from 5 s (108 k-points, bands at 8 k-points) to 7 s (196 k-points, bands at 4 k-points) on 4 vCPUs (AMD EPYC), summing to 19 s.", "Our DFT code, HSE06 single point (4 atoms, 108 k-points): 12 s on 16 vCPUs (AMD EPYC).", "Our DFT code, r²SCAN DFPT Γ-point phonons, permittivity and Born charges with their ground state (4 atoms, 108 k-points, 256-point k-mesh for the field's response in a reduced basis, 400-point k-mesh for the sum of the electric susceptibility): 2.7 min on 4 vCPUs (AMD EPYC).", "pydefect, finite-size charge corrections, 14 runs: 2 to 3 s each on 4 vCPUs, summing to 31 s.", "Its runs, timed or not, include those on the perfect crystal, and the semilocal search for the defect's structures."]}}